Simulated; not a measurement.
{"formula": "Bi2MnSe4", "space_group": "C2/m", "property": "refractive index and optical absorption", "method": {"name": "r²SCAN+rVV10 by independent particles, moved to HSE06's gap, without excitons, local fields, phonons or spin–orbit coupling", "program": "dft", "known_error": "In our test on PbTe, whose gap spin–orbit coupling nearly closes, this method falsely made it a solar cell of 28% efficiency."}, "notes": ["In a magnet one shift for all transitions is crude, and those within an ion's own shell, which colour many such crystals, are missing. With Bi, spin–orbit coupling could lower the edge by anything from almost nothing to about 1.2 eV, and no value from this spectrum is corrected for that. If p, d or f levels of Bi form a band edge, spin–orbit coupling mixes them, which can brighten a weak or forbidden transition, though not one that parity forbids, and can shrink the spread between polarisations.", "Spin–orbit coupling, which is left out, may change the gap and this spectrum.", "The onsets share the error of HSE06's gap. In our tests on 44 magnetic insulators of 3d metals, HSE06 missed the measured gap, mostly an edge of absorption, by 0.7 eV on average, and was usually too wide.", "The remaining notes are on the crystal's structure and ground state.", "A crystal with this formula and space group has been made, but this one began from another, predicted structure, and needn't have the same arrangement of atoms.", "Without spin–orbit coupling, the gap in r²SCAN+rVV10 of a compound of Pb, Bi or Po can be far wider than the real one, as it is in PbTe and Bi₂Te₃.", "With spin–orbit coupling a gap in r²SCAN+rVV10 is usually too narrow, so it needn't be nearer the real one than the gap without.", "r²SCAN+rVV10 can choose the wrong magnetic order, or give one to a crystal that really has none."], "caution": "Some of these results are doubtful; see the notes after them.", "values": {"refractive_index_at_long_wavelengths": 3.7, "electronic_permittivity": 13.7, "refractive_index_at_589_nm": 5.01, "refractive_index_at_589_nm_by_polarisation": {"at 40° from a": 4.65, "along b": 5.15, "at 13° from c": 5.22}, "birefringence_at_long_wavelengths": 0.081, "birefringence_at_589_nm": 0.569, "abbe_number": null, "onset_of_direct_absorption_at_1_per_μm_eV": 1.75, "onset_above_band_gap_eV": 0.41, "onset_of_direct_absorption_at_10_per_μm_eV": 2.02, "direct_absorption_at_589_nm_per_μm": 17, "efficiency_of_an_ideal_solar_cell_0.5_μm_thick_by_direct_absorption_percent": 21.1}, "structure": {"cell": {"a": 14.559, "b": 4.043, "c": 7.15, "beta": 117.18}, "sites": [["Bi", "4i", 0.2725, 0, 0.283], ["Mn", "2a", 0, 0, 0], ["Se", "4i", 0.1102, 0, 0.4292], ["Se", "4i", 0.3823, 0, 0.0256]], "relaxed_in": "r²SCAN+rVV10", "starting_structure": "a calculated one from the Alexandria database"}, "ground_state": {"method": "r²SCAN+rVV10", "program": "dft", "energy_above_hull_meV_per_atom": 48, "magnetic_order": "antiferromagnetic"}, "notes_on_the_results": {"notes": ["Spin–orbit coupling takes much of r²SCAN+rVV10's gap, so this spectrum, which lacks it, may be far from the real one.", "Every transition is moved up by 0.35 eV, which makes the least direct gap 1.52 eV, as in HSE06. The band gap in HSE06 is 1.34 eV, and without phonons nothing is absorbed between the two.", "The transition across r²SCAN+rVV10's least direct gap is forbidden or nearly so: its Kane energy 2|p|²/m is under 0.01 eV. The first transition at that point whose mean Kane energy is 1 eV or more lies 0.65 eV higher.", "Some polarisation reaches 1 per μm at 1.64 eV, and at 1.88 eV all of them do, a spread of 0.24 eV. The first polarisation lies perpendicular to the bc plane and the last at 15° from c, 74° apart.", "Up to 9 eV, the mean ε₂, smoothed by 0.1 eV, has a peak of 26 at 3.3 eV.", "Light of 589 nm lies above the direct gap, so the index there is the real part of a complex one, which we haven't tested and which can change fast with the wavelength. The mean index rises by 0.4070 from 656 to 486 nm, for an Abbe number of 9.8, which doesn't count, since the crystal absorbs at or near those wavelengths.", "Sunlight (AM1.5G) offers 35.1 mA/cm² above the band gap of 1.34 eV, of which a film 500 nm thick on a mirror, with no reflection at its front, absorbs 22.3 by direct transitions. With only the radiative loss of a perfect absorber with that gap, a film's efficiency would be 21.1%.", "The remaining notes are on the crystal's structure and ground state.", "Another structure of this formula, one from the Materials Project in space group C2/m too but with its atoms arranged differently, lies 47 meV per atom below the crystal."]}, "run_times": {"this_property": ["HSE06 single point with band energies (14 atoms, 30 k-points, bands at 11 k-points, spin-polarised): 82 s on 16 vCPUs (AMD EPYC).", "PBEsol+U single point (14 atoms, 6 k-points, spin-polarised): 8 s on 4 vCPUs (AMD EPYC).", "HSE06 single point (14 atoms, 30 k-points, spin-polarised): 54 s on 16 vCPUs (AMD EPYC).", "r²SCAN+rVV10 single point with independent-particle optics (14 atoms, 120 k-points, 60-point k-mesh for the optics, 187 bands, k·p interpolation between the k-points, spin-polarised): 76 s on 16 vCPUs (AMD EPYC).", "r²SCAN+rVV10 single point with independent-particle optics (14 atoms, 120 k-points, 1 k-point for the optics, 32 empty bands, spin-polarised): 60 s on 16 vCPUs (AMD EPYC).", "Together these used 73 vCPU-minutes."]}}